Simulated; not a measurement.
{"formula": "K3SmGa3B12S12I", "space_group": "P6_322", "property": "electric field gradients and quadrupole couplings", "method": {"name": "r²SCAN", "program": "our DFT code", "known_error": "In our tests on 74 crystals, 83 quadrupole couplings of various elements lay typically 10% from the measured ones, and within 25% four times in five, though small ones can be far off."}, "notes": ["The gradients are for atoms at rest. Vzz is the tensor's principal value of largest size. A coupling is the size of eQVzz/h, for the isotope's tabulated quadrupole moment Q (Stone, IAEA, INDC(NDS)-0833, 2021). A site's number counts its element's sites in the structure's order.", "Spin–orbit coupling is left out, which can move the gradients at and beside I. In our tests it moved some heavy elements' by next to nothing, and Bi's in Bi₂Se₃ by over half.", "Any hyperfine field from the 4f moments of Sm is left out.", "The remaining notes are on the crystal's structure and ground state.", "Sm is calculated as trivalent, with its 4f electrons held in the core, so their moment and levels are left out. Its PAW file is pslibrary's, regenerated with an added f projector that was set by agreement with VASP.", "Sm's empty 4f level may really lie below the conduction band, and narrow the gap.", "The gap in r²SCAN is usually too narrow, unless a real 4f level lies inside it.", "The ground state's values with spin–orbit coupling are our DFT code's without it, plus the changes that VASP finds in r²SCAN, since our DFT code can't add it with our PAW files that hold 4f electrons in the core."], "values": {"sites": {"K": {"Vzz_1e21_V_per_m2": -1.19, "asymmetry": 0.69, "isotope": "39K", "quadrupole_coupling_size_MHz": 1.73, "highest_NQR_line_MHz": 0.932}, "Sm": {"Vzz_1e21_V_per_m2": null}, "Ga": {"Vzz_1e21_V_per_m2": -5.87, "asymmetry": 0.76, "isotope": "69Ga", "quadrupole_coupling_size_MHz": 24.3, "highest_NQR_line_MHz": 13.2}, "B1": {"Vzz_1e21_V_per_m2": -0.35, "asymmetry": 0.11, "isotope": "11B", "quadrupole_coupling_size_MHz": 0.341, "highest_NQR_line_MHz": 0.171}, "B2": {"Vzz_1e21_V_per_m2": 0.46, "asymmetry": 0.52, "isotope": "11B", "quadrupole_coupling_size_MHz": 0.456, "highest_NQR_line_MHz": 0.238}, "S1": {"Vzz_1e21_V_per_m2": -13.3, "asymmetry": 0.56, "isotope": "33S", "quadrupole_coupling_size_MHz": 22.3, "highest_NQR_line_MHz": 11.7}, "S2": {"Vzz_1e21_V_per_m2": -10.2, "asymmetry": 0.77, "isotope": "33S", "quadrupole_coupling_size_MHz": 17.1, "highest_NQR_line_MHz": 9.33}, "I": {"Vzz_1e21_V_per_m2": 0.91, "asymmetry": 0.0, "Vzz_axis": "along c", "isotope": "127I", "quadrupole_coupling_size_MHz": 15.2, "highest_NQR_line_MHz": 4.56}}}, "structure": {"cell": {"a": 12.94, "c": 9.311}, "sites": [["K", "6g", 0.782, 0, 0], ["Sm", "2c", "1/3", "2/3", 0.25], ["Ga", "6g", 0.4601, 0, 0], ["B", "12i", 0.2047, 0.5365, 0.7842], ["B", "12i", 0.2527, 0.5889, 0.6064], ["S", "12i", 0.0671, 0.3936, 0.8212], ["S", "12i", 0.1589, 0.5072, 0.447], ["I", "2b", 0, 0, 0.25]], "relaxed_in": "r²SCAN", "starting_structure": "a measured one from the Crystallography Open Database"}, "ground_state": {"method": "r²SCAN", "program": "our DFT code", "energy_above_hull_meV_per_atom": 0, "magnetic_order_without_4f_moments": "none"}, "notes_on_the_results": {"notes": ["In 10²¹ V/m², Vzz comes out as −6.57 (asymmetry 0.00) at Sm. That isn't given as a value, since the 4f electrons are frozen as a round shell, which leaves out their own gradient.", "By Löwdin's projections, I's p orbital along the axis of Vzz holds 1.91 electrons, and the two across it 1.92 each on average. These counts move charge from anions to cations, so they compare only between sites with like neighbours, and to about 0.03 electron. In our tests an imbalance of under 0.2 electron followed the gradient poorly."]}, "run_times": {"this_property": ["Our DFT code, r²SCAN single point with electric field gradients (64 atoms, 36 k-points): 44 s on 16 vCPUs (AMD EPYC).", "Our DFT code, r²SCAN single point (64 atoms, 36 k-points): 86 s on 16 vCPUs (AMD EPYC).", "Together these used 35 vCPU-minutes."]}}